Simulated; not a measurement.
{"material": "amorphous SiO₂/largely crystalline HfO₂ with an oxide layer of 75% Sr and 25% Li", "family": "dipole layers between amorphous silica and largely crystalline hafnia", "design": {"dopant": "Sr", "codopant": "Li", "share": 25}, "added_cations_1e14_per_cm2": {"Li": 1.81, "Sr": 5.44}, "method": "Learned potentials made this structure. NEP89 quenched the two films, and PET-MAD relaxed them, and then, with every mass set to 25 u, melted the middle of the stack at 5000 K, held it at 3200 K for 4.5 ps, cooled it to 1400 K in 9 ps and then to 100 K, and relaxed it. r²SCAN at 500 eV (PAW, Γ point, dipole correction) then relaxed it for up to 12 steps, towards 0.12 eV/Å. Atoms tagged 0 stayed where the potentials put them, and those tagged 2 moved as one body. The undoped stacks' and crystalline oxides' values were calculated beforehand in the DFT code, with the same PAW files. A threshold shift is the vacuum step of a blank, which is the same stack with a layer of HfO₂, less this stack's.", "check_against_measurements": "This method missed its check: for six elements, differences between mean shifts were 0.32 V off, where 0.25 was allowed and predicting no change gives 0.44. That supports a large change's direction, and not its size. The other quantities are unchecked. No measured shift was compared for Li. Measured with Sr alone, in other stacks: the most negative of five caps of unknown dose (Kirsch et al., Applied Physics Letters, 2008), whose shifts were 0.25 to 0.6 V in size (Sivasubramani et al., VLSI Symposium 2007).", "limits": "There is no silicon channel, gate metal or fixed charge, and the layer was put at the interface by hand. The potentials have no explicit long-range electrostatics. PET-MAD's energies favour large dipoles more than r²SCAN's do, so it probably exaggerates differences between layers. The slab's free faces can set its gap. The melt's height is fixed by an assumed volume for each oxide, which the added thickness mostly repeats.", "note": "This is one small glass. Its step scatters from glass to glass by 0.6 to 1.2 V, depending on the layer, so only the mean of many is a prediction. A state's shares are as the DFT code divides it among the atoms, and another division would give other shares.", "zero_of_the_shifts": "The blank only adds HfO₂ to HfO₂, which should shift nothing, yet its vacuum step lies 0.26 ± 0.05 V from that of the stack with no layer, for an unknown cause. So the zero of these shifts is unsure by about that much, and those from the blank were mostly more negative than the measured ones.", "threshold_shift_of_all_cells_V": {"mean": -1.219, "standard_error": 0.075, "cells": 128, "mean_from_the_stack_with_no_layer": -0.954}, "r2SCAN": {"vacuum_step_hafnia_less_silica_eV": -0.368, "slab_gap_eV": 4.098, "highest_filled_state_shares": {"O": 0.95, "Si": 0.01, "Hf": 0.04, "Sr": 0.0, "Li": 0.0}, "lowest_empty_state_shares": {"O": 0.65, "Si": 0.2, "Hf": 0.02, "Sr": 0.13, "Li": 0.0}, "threshold_shift_V": -0.983, "largest_force_left_eV_per_angstrom": 0.237, "dopants": {"Li": {"effective_coordination_number": 3.96, "oxygen_bond_angstrom": 1.96, "share_of_its_oxygens_on_Si": 0.62, "share_of_its_oxygens_on_Hf": 0.62}, "Sr": {"effective_coordination_number": 5.08, "oxygen_bond_angstrom": 2.563, "share_of_its_oxygens_on_Si": 0.64, "share_of_its_oxygens_on_Hf": 0.55}}, "Si_O_Si_bridges": 41, "oxygens_on_one_Si": 14, "O_O_bonds": 0}, "structure_from_the_learned_potentials": {"cell_angstrom": [10.5, 10.5, 28.0], "elements": "O O O O Si O O Si O Si O Si O O O O O Si Si O O Si Si Si O Si O O O Si O O O Si Si O O O Si O Si O O Si O Si O O Si O O O O O Si O O O O O O Si O Si Si O O O Si O O Si O O Hf O O O O O Hf O Hf Hf O O O Hf Hf O Hf Hf O O Hf Hf O O O O O O O O O Hf O O Hf Hf O O O O O O O Hf O O O Hf Hf Hf O Hf Hf O O O Hf O O O Hf O O O Hf O Hf O Hf O O Sr O Sr O Li O Li O Sr Sr O Sr O Sr", "tags": "111010101100111010101010011111110101000001110000000000011001110011110001112212122212112122222111111122121221212212112121112111222212211221112122111111111111111", "positions_angstrom": [[1.514, 10.303, 11.94], [7.704, 7.356, 15.48], [10.156, 2.787, 11.988], [5.884, 2.443, 5.316], [0.22, 9.794, 11.036], [0.564, 1.267, 5.231], [8.896, 5.821, 8.661], [8.22, 1.629, 8.116], [0.69, 9.279, 9.562], [4.441, 7.653, 8.925], [4.979, 0.571, 7.082], [3.121, 4.092, 7.499], [10.28, 7.565, 14.818], [2.975, 8.12, 9.426], [2.094, 3.777, 17.207], [8.508, 2.124, 5.077], [10.162, 8.343, 11.733], [9.2, 8.319, 5.693], [1.457, 8.06, 8.831], [8.0, 7.351, 5.087], [5.634, 0.945, 9.747], [5.835, 0.018, 8.335], [9.257, 7.358, 16.065], [1.862, 1.843, 8.593], [3.276, 1.653, 5.447], [8.786, 7.531, 11.211], [8.599, 2.183, 9.608], [0.811, 6.63, 9.333], [4.194, 3.207, 15.832], [5.598, 4.152, 15.653], [0.0, 4.058, 9.752], [3.294, 5.422, 11.659], [7.012, 6.582, 7.364], [10.101, 5.582, 9.684], [3.934, 6.487, 5.986], [4.989, 6.413, 9.915], [9.583, 1.3, 7.313], [5.411, 6.386, 5.292], [4.66, 1.943, 6.266], [0.157, 7.94, 5.044], [6.974, 6.236, 5.763], [9.457, 0.219, 11.113], [3.213, 1.74, 9.425], [10.028, 2.586, 10.405], [1.915, 0.639, 7.502], [9.534, 1.0, 5.71], [1.792, 3.168, 7.631], [2.84, 7.321, 5.127], [8.152, 7.243, 8.325], [7.395, 0.229, 7.928], [2.162, 9.77, 5.241], [4.149, 7.168, 7.428], [7.429, 4.682, 5.445], [3.195, 5.057, 6.211], [1.643, 8.293, 5.624], [4.743, 3.449, 10.632], [8.122, 8.012, 9.756], [9.048, 9.944, 5.442], [7.467, 2.858, 7.358], [9.503, 5.969, 16.82], [3.242, 4.842, 8.929], [4.416, 1.835, 10.445], [4.41, 3.12, 7.355], [1.981, 0.748, 5.856], [4.047, 5.002, 10.332], [0.711, 1.682, 9.695], [5.455, 8.974, 8.786], [9.445, 6.034, 11.146], [7.337, 3.072, 5.75], [9.196, 7.953, 7.296], [1.437, 8.235, 7.221], [3.095, 10.14, 12.465], [5.763, 2.73, 17.834], [1.676, 4.888, 14.474], [2.221, 0.666, 22.528], [0.468, 7.065, 22.952], [3.972, 8.682, 19.33], [2.224, 9.913, 20.944], [7.618, 3.436, 19.316], [5.722, 9.92, 20.94], [9.22, 0.668, 22.526], [5.721, 7.394, 21.141], [3.119, 5.307, 15.74], [5.721, 0.67, 22.524], [5.514, 8.871, 16.878], [9.185, 3.48, 17.264], [5.721, 2.144, 21.134], [9.183, 5.017, 18.731], [7.472, 8.507, 21.424], [7.472, 4.625, 22.897], [5.721, 5.92, 22.529], [0.472, 3.253, 21.426], [3.972, 4.624, 22.901], [0.439, 3.53, 19.236], [5.735, 9.698, 18.782], [3.894, 9.003, 15.445], [4.29, 0.57, 18.384], [1.96, 1.275, 18.124], [3.362, 7.238, 14.822], [3.88, 3.747, 19.24], [0.471, 4.623, 22.897], [9.222, 7.388, 21.131], [2.761, 6.219, 17.478], [7.474, 7.067, 22.951], [7.46, 8.604, 19.301], [7.472, 3.257, 21.423], [2.221, 7.386, 21.138], [7.329, 0.541, 18.785], [3.97, 8.505, 21.428], [9.09, 9.759, 18.783], [7.471, 9.875, 22.899], [0.47, 9.872, 22.895], [7.362, 5.894, 18.619], [2.221, 2.136, 21.136], [2.935, 10.359, 14.098], [8.54, 9.876, 14.122], [3.969, 7.066, 22.956], [5.951, 4.511, 18.846], [9.222, 2.139, 21.136], [2.415, 9.397, 16.741], [5.368, 5.197, 16.96], [2.396, 9.843, 18.69], [3.97, 3.256, 21.426], [7.148, 9.418, 15.432], [0.517, 9.154, 19.206], [1.922, 5.094, 18.867], [2.221, 5.916, 22.529], [5.72, 4.672, 20.942], [3.97, 1.816, 22.952], [3.972, 9.874, 22.901], [3.737, 2.409, 17.715], [7.47, 1.817, 22.95], [9.219, 9.916, 20.941], [4.991, 5.11, 14.488], [7.635, 2.043, 17.443], [9.222, 4.666, 20.94], [0.471, 1.814, 22.955], [9.627, 0.894, 17.69], [0.457, 2.419, 17.39], [3.654, 8.696, 12.152], [9.221, 5.919, 22.523], [0.305, 6.12, 19.139], [0.472, 8.502, 21.423], [2.223, 4.665, 20.945], [5.601, 9.233, 14.224], [9.401, 4.254, 14.964], [9.158, 8.788, 16.932], [7.403, 10.441, 12.103], [3.954, 1.022, 11.837], [6.571, 6.77, 17.044], [0.443, 2.166, 15.399], [8.953, 8.152, 13.636], [7.098, 0.758, 16.09], [1.71, 2.69, 13.344], [5.278, 6.984, 12.883], [7.639, 7.775, 12.277], [1.667, 6.832, 12.919], [7.068, 3.538, 15.58], [0.249, 10.131, 15.328]]}, "structure_after_r2SCAN": {"cell_angstrom": [10.5, 10.5, 28.0], "elements": "O O O O Si O O Si O Si O Si O O O O O Si Si O O Si Si Si O Si O O O Si O O O Si Si O O O Si O Si O O Si O Si O O Si O O O O O Si O O O O O O Si O Si Si O O O Si O O Si O O Hf O O O O O Hf O Hf Hf O O O Hf Hf O Hf Hf O O Hf Hf O O O O O O O O O Hf O O Hf Hf O O O O O O O Hf O O O Hf Hf Hf O Hf Hf O O O Hf O O O Hf O O O Hf O Hf O Hf O O Sr O Sr O Li O Li O Sr Sr O Sr O Sr", "tags": "111010101100111010101010011111110101000001110000000000011001110011110001112212122212112122222111111122121221212212112121112111222212211221112122111111111111111", "positions_angstrom": [[1.65, 10.427, 11.752], [8.008, 7.733, 15.057], [10.055, 2.918, 12.068], [5.884, 2.443, 5.316], [0.323, 10.025, 10.879], [0.564, 1.267, 5.231], [8.849, 5.832, 8.738], [8.22, 1.629, 8.116], [0.704, 9.434, 9.411], [4.396, 7.692, 8.92], [4.979, 0.571, 7.082], [3.121, 4.092, 7.499], [10.589, 8.069, 14.376], [2.922, 8.112, 9.424], [2.425, 4.249, 16.752], [8.508, 2.124, 5.077], [10.218, 8.606, 11.548], [9.2, 8.319, 5.693], [1.41, 8.102, 8.821], [8.0, 7.351, 5.087], [5.673, 1.013, 9.69], [5.835, 0.018, 8.335], [9.586, 7.726, 15.614], [1.862, 1.843, 8.593], [3.276, 1.653, 5.447], [8.825, 7.794, 11.133], [8.563, 2.223, 9.598], [0.728, 6.717, 9.381], [4.444, 3.468, 15.316], [5.87, 4.362, 15.08], [-0.077, 4.106, 9.887], [3.145, 5.332, 11.539], [7.012, 6.582, 7.364], [10.045, 5.63, 9.786], [3.934, 6.487, 5.986], [4.959, 6.482, 9.933], [9.583, 1.3, 7.313], [5.411, 6.386, 5.292], [4.66, 1.943, 6.266], [0.157, 7.94, 5.044], [6.974, 6.236, 5.763], [9.619, 0.539, 11.039], [3.244, 1.778, 9.375], [9.98, 2.533, 10.503], [1.915, 0.639, 7.502], [9.534, 1.0, 5.71], [1.792, 3.168, 7.631], [2.84, 7.321, 5.127], [8.152, 7.243, 8.325], [7.395, 0.229, 7.928], [2.162, 9.77, 5.241], [4.149, 7.168, 7.428], [7.429, 4.682, 5.445], [3.195, 5.057, 6.211], [1.643, 8.293, 5.624], [4.84, 3.569, 10.48], [8.104, 8.119, 9.676], [9.048, 9.944, 5.442], [7.467, 2.858, 7.358], [9.842, 6.283, 16.245], [3.241, 4.912, 8.871], [4.487, 1.974, 10.327], [4.41, 3.12, 7.355], [1.981, 0.748, 5.856], [4.037, 5.06, 10.272], [0.752, 1.786, 9.723], [5.415, 9.0, 8.782], [9.392, 6.251, 11.199], [7.337, 3.072, 5.75], [9.196, 7.953, 7.296], [1.437, 8.235, 7.221], [3.24, 10.372, 12.278], [6.068, 3.148, 17.398], [1.972, 5.339, 14.169], [2.555, 1.21, 22.032], [0.802, 7.608, 22.457], [4.355, 9.247, 18.862], [2.558, 10.457, 20.448], [7.934, 3.938, 18.816], [6.056, 10.464, 20.445], [9.554, 1.211, 22.03], [6.055, 7.937, 20.646], [3.477, 5.685, 15.371], [6.055, 1.214, 22.029], [5.758, 8.973, 16.527], [9.442, 3.849, 16.772], [6.055, 2.687, 20.639], [9.499, 5.484, 18.178], [7.806, 9.051, 20.928], [7.806, 5.168, 22.402], [6.055, 6.463, 22.034], [0.806, 3.796, 20.93], [4.306, 5.168, 22.405], [0.733, 4.037, 18.733], [6.147, 10.267, 18.239], [4.163, 9.288, 15.223], [4.561, 0.979, 17.733], [2.242, 1.752, 17.7], [3.737, 7.558, 14.441], [4.202, 4.222, 18.761], [0.805, 5.166, 22.402], [9.556, 7.932, 20.636], [3.224, 6.67, 17.081], [7.808, 7.611, 22.456], [7.783, 9.114, 18.777], [7.806, 3.8, 20.928], [2.555, 7.929, 20.642], [7.819, 1.15, 18.738], [4.304, 9.049, 20.932], [9.443, 10.218, 18.326], [7.805, 10.418, 22.404], [0.804, 10.416, 22.399], [7.649, 6.338, 18.042], [2.555, 2.679, 20.641], [3.078, 10.559, 13.884], [8.703, 10.455, 13.973], [4.303, 7.609, 22.46], [6.243, 4.974, 18.334], [9.556, 2.682, 20.641], [2.619, 9.706, 16.392], [5.676, 5.472, 16.355], [2.735, 10.329, 18.266], [4.304, 3.8, 20.93], [7.375, 9.704, 15.203], [0.839, 9.628, 18.769], [2.236, 5.588, 18.401], [2.555, 6.46, 22.034], [6.054, 5.215, 20.447], [4.304, 2.359, 22.456], [4.306, 10.418, 22.406], [4.03, 2.846, 17.253], [7.804, 2.361, 22.454], [9.553, 10.46, 20.446], [5.286, 5.318, 13.905], [7.957, 2.418, 17.236], [9.556, 5.209, 20.444], [0.805, 2.358, 22.46], [9.93, 1.298, 17.124], [0.762, 2.891, 16.919], [3.893, 9.001, 11.852], [9.555, 6.462, 22.028], [0.61, 6.611, 18.557], [0.806, 9.046, 20.928], [2.557, 5.208, 20.449], [5.832, 9.743, 13.961], [9.567, 4.305, 14.294], [9.491, 9.109, 16.538], [7.446, 10.955, 12.053], [4.032, 1.302, 11.764], [6.782, 7.168, 16.546], [0.851, 2.601, 14.962], [9.228, 8.776, 13.326], [7.095, 0.714, 16.445], [2.241, 3.252, 13.039], [5.531, 7.375, 12.635], [7.752, 8.274, 12.183], [1.85, 7.232, 12.703], [7.276, 3.615, 14.97], [0.586, 10.569, 14.971]]}, "run_times": ["melt and quench of 2 cells with the learned potential PET-MAD, 64 runs (159 atoms): 2,457 to 6,247 s each on 4 vCPUs (AMD EPYC, Intel Xeon).", "r²SCAN relaxation, 128 runs (159 atoms): 148 to 805 s each on 16 vCPUs (AMD EPYC, Intel Xeon).", "HSE06 single point, 4 runs (159 atoms): 485 to 818 s each on 16 vCPUs (AMD EPYC, Intel Xeon)."]}